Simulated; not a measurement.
{"reaction": "[Cu(H₂O)₄]⁺ + C₃H₂O₄²⁻ ⇌ [Cu(C₃H₂O₄)(H₂O)₂]⁻ + 2 H₂O", "what": "Binding of C₃H₂O₄²⁻, to give Cu(I) with 1 × malonate, at a net charge of −1", "ligand": {"name": "malonate", "as_a_neutral_molecule": "C₃H₄O₄", "SMILES_without_its_movable_protons,_and_with_its_donors_numbered": "[O-:1]C(=[O:2])CC([O-:3])=[O:4]"}, "about": "An equilibrium in water at 25 °C and infinite dilution, of the sort that decides what wet etches, cleans and polishes dissolve and keep in solution. A complex here has one central atom, and is given in its lowest form found, with whatever number of bound waters that has. Ions and ligands are crossed to fill series, so many of these species would really precipitate, polymerise or react further, or form too slowly to be seen, and none of that is considered.", "series": ["Binding of C₃H₂O₄²⁻, to give M(I) with 1 × malonate, at a net charge of −1", "Binding of L, with a charge of −2, to give Cu(I) with 1 × L, at a net charge of −1", "Binding of C₃H₂O₄²⁻, to give Cu(I) with n × malonate, at a net charge of +1 − 2n"], "method": {"solvent": "There are two models of the water, both inside a continuum. The fuller one gives each solute 12 explicit outer waters, beyond any that are bound to its centre. The other has no outer waters. The continuum has no hydrogen bonds, and hydrates small or highly charged ions too weakly, so without outer waters a reaction that neutralises charge is often too favourable by many powers of ten.", "structures": "The learned potential OrbMol-v2, with a cheap continuum and corrections from DFT, searched the number of bound waters, the donors, the protons' places, the shape and the conformation. The lowest forms were then relaxed in B3LYP-D4 by PySCF, in C-PCM water with SMD's radii, with def2-SVP on H to F, def2-TZVP on heavier atoms (less the main groups' f functions), and diffuse functions on N, chalcogens and halogens. They were ranked by their free energy in ωB97M-V, the main method, less 8 kJ/mol for each bound water, which is our estimate of its gain from outer waters. The lowest was given outer waters, as were any close second and any likely form with one or two more bound waters, which may last only among outer ones. The lowest of those was then taken, by that method and the potential's vibrations, or by DFT's own where those were in doubt. It's used in every method. The model with no outer waters uses the form from which that cluster was begun, which needn't be its own lowest. Except under its clusters, a species is described below as it is with no outer waters.", "outer_waters": "The learned potential searched about 250 arrangements of the outer waters on that form, and B3LYP-D4 relaxed the whole of the likeliest cluster in which the solute keeps its protons and ligands. Its vibrations are from one-sided differences of DFT's forces, less the potential's estimate of their anharmonic error. A solute X has the chemical potential of X(H₂O)₁₂, less that of (H₂O)₁₂ at a twelfth of the liquid's concentration. One minimum so stands for the liquid's many arrangements. Bound waters may come off as it relaxes, which leaves more than 12 outer ones, and those further ones are subtracted at water's own chemical potential. The solute's conformation isn't searched again among the waters, so it may keep an inner hydrogen bond that they would really open. A free ligand, or an ion with only water's ligands, usually has the mean of two or three independent searches. Any CCSD(T) value with outer waters is ωB97M-V's, plus what CCSD(T) changes in the reaction without them, in which each proton is for this counted as H₃O⁺ less H₂O. There is none if a species has another form among the waters.", "free_energies": "All methods share the terms for nuclear motion: a rigid rotor with B3LYP-D4's unscaled harmonic vibrations, from differences of its forces, with Grimme's free-rotor entropy for modes under about 100 cm⁻¹. Small imaginary wavenumbers, which waters' nearly free turns often give, count as real. The terms include the spin's multiplicity and the symmetry number, which for a complex and its clusters is that of its donors on the nearest ideal polyhedron, halved if it's chiral and its ligand isn't. A linear complex has the whole molecule's, if that is larger. Other forms, conformers and orbital degeneracy aren't counted. Solutes are at 1 mol/L, and water is the pure liquid.", "energies": "Final energies are single points by PySCF, in the def2-TZVPD basis with density fitting, in SMD's continuum of water at 25 °C, with SMD18's radii for Br and I and at least 2 Å for each metal. Elements past Kr have def2's scalar-relativistic core potentials, and there is no other relativity, no spin–orbit coupling and no counterpoise correction. The second continuum is C-PCM, with 1.2 times the van der Waals radii (1.32 Å for H, and at least 2.4 Å for metals) and no surface tensions. The values in a vacuum are on the same structures. There most ions with two or more negative charges don't bind their last electrons, which only the basis holds in. CCSD(T) is a composite estimate of its basis limit in a vacuum, with ωB97M-V's solvation energy added: Hartree–Fock in quadruple zeta, MP2's correlation extrapolated from triple and quadruple zeta (both by PySCF), and Psi4's DLPNO-CCSD(T) less its local MP2 in triple zeta, with its normal cut-offs, but for a tight one on pairs and looser ones on triples. The bases are jun-cc-pV(n+d)Z for H, B to F and Al to Cl, cc-pwCVnZ for the d block, and aug-cc-pwCVnZ less its highest diffuse shell for the heavier p block, with core potentials from Cu on. The d block's outer cores and the heavier p block's d shells are correlated, and other cores are frozen. On 14 small reactions of ours, the local approximation was 0.014 eV (0.6% of their mean size) from canonical CCSD(T) on average, and at most 0.04 eV (3%), and bound every complex a little too weakly. ωB97M-V was repeated in def2-QZVPPD, as a check of the basis. Psi4 repeated ωB97M-V as a second code, with PCMSolver's IEF-PCM on the same spheres, in the median of five tilings. It began from PySCF's orbitals in a small basis, and took from PySCF SMD's surface tensions and any core potentials' integrals.", "water": "With outer waters, a water molecule's chemical potential is the step from (H₂O)₁₂ to (H₂O)₁₃, by the means of about 16 searches of each. Without them, it's that of one molecule in the continuum, at 55.34 mol/L.", "properties": "Charges, spins and Wiberg's bond orders are of ωB97M-V's orbitals in SMD, in intrinsic atomic orbitals that are built on the free atoms' Hartree–Fock orbitals. The frontier levels are that calculation's too, where the lowest empty one is often a diffuse state, and the dipole is about the centre of mass.", "tests": "Of 464 species that were searched again with twice the starts, 13 came out over 14 kJ/mol lower with outer waters, which is 2.5 powers of ten in a constant, and 13 as much higher. The largest fall was 25 kJ/mol. Of 925 searches of outer waters on ions that had several, 1 ended over 25 kJ/mol above their middle one, or the lower of two. Such a stray is left out, but wouldn't be noticed in a complex with a ligand, which nearly always has only one. In 189 reactions with no outer waters, ωB97M-V/def2-QZVPPD was 2.9 kJ/mol from the main method on average (4.2% of their free energies' mean size). In 189 reactions with no outer waters, ωB97M-V by Psi4 was 0.9 kJ/mol from the main method on average (1.3% of their free energies' mean size).", "runs": "The runs below include those on rival forms, whose warnings needn't apply to the forms that are used."}, "results": [{"model": "with 12 outer waters", "equation": "[Cu(H₂O)₄]⁺ + C₃H₂O₄²⁻ ⇌ [Cu(C₃H₂O₄)(H₂O)₂]⁻ + 2 H₂O", "known_error": "Against 553 binding constants that were measured, or follow from measured constants, ωB97M-V's values with 12 outer waters were 2.5 powers of ten off on average (50% of their mean size), with a mean error of +1.8. The other methods' average misses were: PBE0-D3(BJ) 3.3, r²SCAN-D4 2.9, CCSD(T) 2.5 (on 131). Between like-charged cases that differ only in the ion or the ligand, the 2741 changes were off by 67% of their measured mean size, and 92% of the 1754 of a power of ten or more had the right sign. Within one oxidation state, the 2708 changes were off by 67% of their measured mean size, and 92% of the 1736 of a power of ten or more had the right sign. The check of ωB97M-V, whose marks were 2 powers of ten, 50% and 85%, was missed. For the 172 with a ligand that we class, like this one, as binding by two donors, the mean error was +2.3, with a standard deviation of 1.8. For the 7 with this case's charges, the mean error was +0.3, with a standard deviation of 2.8. For the 5 with this ion, the mean error was −1.1, with a standard deviation of 1.3. For the 6 with this ligand, the mean error was +1.2, with a standard deviation of 2.1.", "scatter": "Independent searches of one solute's outer waters scatter by about 6 kJ/mol, which here is a standard deviation of about 1.4 in the value.", "log₁₀ K of binding": {"ωB97M-V": 3.4, "PBE0-D3(BJ)": 4.2, "r²SCAN-D4": 4.8, "CCSD(T)": 6.0}, "agreement": "The 4 methods agree in sign, and span 2.6, or 76% of ωB97M-V's value. They share the structures and the model of the water, whose errors aren't in that spread."}, {"model": "with no outer waters", "equation": "[Cu(H₂O)₄]⁺ + C₃H₂O₄²⁻ ⇌ [Cu(C₃H₂O₄)(H₂O)₂]⁻ + 2 H₂O", "known_error": "Against 553 binding constants that were measured, or follow from measured constants, ωB97M-V's values with no outer waters were 9.3 powers of ten off on average (185% of their mean size), with a mean error of +9.3. The other methods' average misses were: PBE0-D3(BJ) 10.0, r²SCAN-D4 10.1, LC-ωPBE-D3(BJ) 10.4, CCSD(T) 9.1 (on 188). Between like-charged cases that differ only in the ion or the ligand, the 2741 changes were off by 121% of their measured mean size, and 93% of the 1754 of a power of ten or more had the right sign. Within one oxidation state, the 2708 changes were off by 120% of their measured mean size, and 93% of the 1736 of a power of ten or more had the right sign. The check of ωB97M-V, whose marks were 2 powers of ten, 50% and 85%, was missed. For the 172 with a ligand that we class, like this one, as binding by two donors, the mean error was +9.8, with a standard deviation of 4.6. For the 7 with this case's charges, the mean error was +9.1, with a standard deviation of 3.3. For the 5 with this ion, the mean error was +1.9, with a standard deviation of 2.8. For the 6 with this ligand, the mean error was +11.8, with a standard deviation of 3.9.", "log₁₀ K of binding": {"ωB97M-V": 7.2, "PBE0-D3(BJ)": 7.7, "r²SCAN-D4": 9.4, "LC-ωPBE-D3(BJ)": 7.8, "CCSD(T)": 9.7}, "agreement": "The 5 methods agree in sign, and span 2.5, or 35% of ωB97M-V's value. They share the structures and the model of the water, whose errors aren't in that spread.", "in_another_continuum": {"ωB97M-V in C-PCM": 10.4}, "repeats": {"ωB97M-V": 7.18, "ωB97M-V/def2-QZVPPD": 7.3, "ωB97M-V by Psi4": 7.09}}], "free_energy's_parts_kJ_per_mol": {"ωB97M-V energy in a vacuum": -788.4, "ωB97M-V SMD solvation": 742.3, "B3LYP-D4 nuclear motion, with spin and symmetry": 5.1, "total with no outer waters": -41.0, "ωB97M-V change to the model with outer waters": 21.4, "total with 12 outer waters": -19.5}, "species": [{"species": "[Cu(H₂O)₄]⁺", "spin": "singlet", "coordination_number": 4, "shape": "tetrahedral", "bonds_to_the_centre": [{"donor": "H₂O", "B3LYP-D4_lengths_Å": [2.13, 2.135, 2.158, 2.171], "ωB97M-V_bond_orders": [0.12, 0.11, 0.1, 0.1]}], "ωB97M-V_charges_e": {"Cu": 0.76, "H₂O, on average": 0.06}, "most_positive_proton": {"on": "O", "ωB97M-V_charge_e": 0.43, "B3LYP-D4_bond_length_Å": 0.97}, "ωB97M-V_levels_eV": {"highest filled": -8.526, "lowest empty": 0.333}, "ωB97M-V_dipole_D": 4.19, "ωB97M-V_SMD_solvation_energy_kJ_per_mol": -285.2, "CCSD_T1_diagnostic": 0.0129, "B3LYP-D4_zero_point_energy_kJ_per_mol": 247.7, "B3LYP-D4_symmetric_stretch_of_the_bonds_to_the_centre_cm⁻¹": 277, "symmetry_number": 12, "searched": {"relaxations by the learned potential": 264, "constitutions ranked by DFT": 9, "forms that DFT began to relax": 6}, "other_forms": [{"form": "[Cu(H₂O)₃]⁺", "spin": "singlet", "shape": "T-shaped", "donors": {"H₂O": 3}, "free_energy_above_it_with_no_outer_waters_kJ_per_mol": {"ωB97M-V": -3.2, "PBE0-D3(BJ)": -3.8, "r²SCAN-D4": -4.4, "LC-ωPBE-D3(BJ)": -6.5}}, {"form": "[Cu(H₂O)₂]⁺", "spin": "singlet", "shape": "linear", "donors": {"H₂O": 2}, "free_energy_above_it_with_no_outer_waters_kJ_per_mol": {"ωB97M-V": -0.9, "PBE0-D3(BJ)": -2.3, "r²SCAN-D4": 0.8, "LC-ωPBE-D3(BJ)": -6.2}}], "forms_compared_with_outer_waters": {"about": "Each is from its own search, and as DFT left it. Their free energies are by ωB97M-V and the learned potential's vibrations, and are unsure by about 10 kJ/mol. ", "forms": [{"form": "[Cu(H₂O)₄]⁺", "spin": "singlet", "shape": "tetrahedral", "donors": {"H₂O": 4}, "free_energy_kJ_per_mol": 0}, {"form": "[Cu(H₂O)₃]⁺", "spin": "singlet", "shape": "trigonal planar", "donors": {"H₂O": 3}, "free_energy_kJ_per_mol": 6}]}, "its_clusters_with_outer_waters": [{"hydrogen_bonds_given_to_the_outer_waters": 8, "hydrogen_bonds_taken_from_them": 4, "ωB97M-V_charge_on_them_e": 0.31, "B3LYP-D4_bonds_to_the_centre_Å": {"H₂O": [2.062, 2.175, 2.176, 2.201]}, "ωB97M-V_chemical_potential_less_that_with_no_outer_waters_kJ_per_mol": -1.8}, {"hydrogen_bonds_given_to_the_outer_waters": 8, "hydrogen_bonds_taken_from_them": 4, "ωB97M-V_charge_on_them_e": 0.32, "B3LYP-D4_bonds_to_the_centre_Å": {"H₂O": [2.064, 2.183, 2.183, 2.208]}, "ωB97M-V_chemical_potential_less_that_with_no_outer_waters_kJ_per_mol": -3.8}]}, {"species": "C₃H₂O₄²⁻", "spin": "singlet", "ωB97M-V_most_negative_donor's_charge_e": -0.79, "ωB97M-V_levels_eV": {"highest filled": -9.178, "lowest empty": 1.145}, "ωB97M-V_dipole_D": 4.65, "ωB97M-V_SMD_solvation_energy_kJ_per_mol": -908.0, "CCSD_T1_diagnostic": 0.0183, "B3LYP-D4_zero_point_energy_kJ_per_mol": 134.9, "symmetry_number": 1, "searched": {"relaxations by the learned potential": 176, "constitutions ranked by DFT": 1, "forms that DFT began to relax": 2}, "its_clusters_with_outer_waters": [{"hydrogen_bonds_given_to_the_outer_waters": 0, "hydrogen_bonds_taken_from_them": 9, "ωB97M-V_charge_on_them_e": -0.65, "ωB97M-V_chemical_potential_less_that_with_no_outer_waters_kJ_per_mol": -29.5}, {"hydrogen_bonds_given_to_the_outer_waters": 0, "hydrogen_bonds_taken_from_them": 9, "ωB97M-V_charge_on_them_e": -0.65, "ωB97M-V_chemical_potential_less_that_with_no_outer_waters_kJ_per_mol": -34.2}, {"hydrogen_bonds_given_to_the_outer_waters": 0, "hydrogen_bonds_taken_from_them": 9, "ωB97M-V_charge_on_them_e": -0.63, "ωB97M-V_chemical_potential_less_that_with_no_outer_waters_kJ_per_mol": -34.3}]}, {"species": "[Cu(C₃H₂O₄)(H₂O)₂]⁻", "spin": "singlet", "coordination_number": 3, "shape": "T-shaped", "opposite_each_other": ["H₂O and carboxyl O of C₃H₂O₄"], "bonds_to_the_centre": [{"donor": "carboxyl O of C₃H₂O₄", "B3LYP-D4_lengths_Å": [1.919], "ωB97M-V_bond_orders": [0.23]}, {"donor": "H₂O", "B3LYP-D4_lengths_Å": [1.963, 2.362], "ωB97M-V_bond_orders": [0.17, 0.06]}], "ωB97M-V_charges_e": {"Cu": 0.71, "C₃H₂O₄": -1.76, "H₂O, on average": 0.02}, "most_positive_proton": {"on": "O", "ωB97M-V_charge_e": 0.441, "B3LYP-D4_bond_length_Å": 0.972}, "ωB97M-V_levels_eV": {"highest filled": -8.464, "lowest empty": 0.632}, "ωB97M-V_dipole_D": 21.09, "ωB97M-V_SMD_solvation_energy_kJ_per_mol": -389.3, "CCSD_T1_diagnostic": 0.0189, "B3LYP-D4_zero_point_energy_kJ_per_mol": 267.8, "symmetry_number": 1, "searched": {"relaxations by the learned potential": 660, "constitutions ranked by DFT": 45, "forms that DFT began to relax": 13}, "other_forms": [{"form": "[Cu(C₃H₂O₄)(H₂O)]⁻", "spin": "singlet", "shape": "T-shaped", "donors": {"carboxyl O of C₃H₂O₄": 2, "H₂O": 1}, "free_energy_above_it_with_no_outer_waters_kJ_per_mol": {"ωB97M-V": -11.7, "PBE0-D3(BJ)": -12.1, "r²SCAN-D4": -9.0, "LC-ωPBE-D3(BJ)": -16.1}}, {"form": "[Cu(C₃H₃O₄)(OH)]⁻", "spin": "singlet", "shape": "linear", "donors": {"carboxyl O of C₃H₃O₄": 1, "OH": 1}, "the_ligands'_movable_protons_are_on": {"carboxyl O": 1}, "free_energy_above_it_with_no_outer_waters_kJ_per_mol": {"ωB97M-V": 0.4, "PBE0-D3(BJ)": -7.8, "r²SCAN-D4": -8.8, "LC-ωPBE-D3(BJ)": -8.4}}], "B3LYP-D4_harmonic_wavenumbers_cm⁻¹": "18 49 62 64 73 94 108 127 140 183 214 267 278 393 417 442 482 503 591 609 614 705 784 814 921 968 977 1171 1265 1354 1411 1436 1565 1586 1591 1611 3070 3130 3302 3746 3815 3817", "B3LYP-D4_atoms_Å": "Cu 0.000 0.000 0.000; O -1.249 -2.190 -3.128; C -0.327 -2.144 -3.995; O -0.223 -2.932 -4.969; C 0.759 -1.052 -3.879; C 0.518 -0.119 -2.709; O -0.124 0.938 -2.873; O 0.968 -0.522 -1.572; H 0.773 -0.490 -4.824; H 1.727 -1.564 -3.771; O -0.648 0.660 1.732; O -1.976 -1.038 -0.775; H 0.018 0.765 2.431; H -1.362 0.130 2.126; H -1.681 -1.444 -1.632; H -2.243 -1.785 -0.219", "forms_compared_with_outer_waters": {"about": "Each is from its own search, and as DFT left it. Their free energies are by ωB97M-V and the learned potential's vibrations, and are unsure by about 10 kJ/mol. ", "forms": [{"form": "[Cu(C₃H₂O₄)(H₂O)₂]⁻", "spin": "singlet", "shape": "T-shaped", "donors": {"carboxyl O of C₃H₂O₄": 1, "H₂O": 2}, "free_energy_kJ_per_mol": 0}, {"form": "[Cu(C₃H₂O₄)(H₂O)₃]⁻", "spin": "singlet", "shape": "tetrahedral", "donors": {"carboxyl O of C₃H₂O₄": 1, "H₂O": 3}, "free_energy_kJ_per_mol": 6}, {"form": "[Cu(C₃H₂O₄)(H₂O)]⁻", "spin": "singlet", "shape": "T-shaped", "donors": {"carboxyl O of C₃H₂O₄": 2, "H₂O": 1}, "free_energy_kJ_per_mol": 10}]}, "its_clusters_with_outer_waters": [{"hydrogen_bonds_given_to_the_outer_waters": 2, "hydrogen_bonds_taken_from_them": 8, "ωB97M-V_charge_on_them_e": -0.33, "B3LYP-D4_bonds_to_the_centre_Å": {"carboxyl O of C₃H₂O₄": [1.922], "H₂O": [1.938, 2.42]}, "ωB97M-V_chemical_potential_less_that_with_no_outer_waters_kJ_per_mol": -32.1}], "the_first_cluster's_B3LYP-D4_atoms_Å": "Cu 0.000 0.000 0.000; O -0.790 -1.997 -3.453; C 0.019 -1.541 -4.301; O 0.364 -2.156 -5.354; C 0.645 -0.159 -4.090; C 0.235 0.468 -2.775; O -0.664 1.337 -2.752; O 0.835 0.027 -1.731; H 0.341 0.478 -4.933; H 1.738 -0.278 -4.131; O -0.541 0.195 1.850; O -1.555 -1.635 -0.874; H -0.850 1.135 1.971; H -1.333 -0.372 2.065; H -1.234 -1.782 -1.798; H -1.630 -2.513 -0.471; O -3.788 -0.067 -1.191; H -3.718 0.222 -2.135; H -3.029 -0.683 -1.059; O -3.611 -1.107 -5.682; H -3.358 -1.990 -5.309; H -3.007 -0.973 -6.429; O 2.114 -1.125 -7.198; H 2.914 -1.662 -7.092; H 1.491 -1.472 -6.514; O 2.478 -2.175 -1.795; H 1.911 -1.366 -1.805; H 3.316 -1.886 -1.404; O -1.397 2.734 1.816; H -1.741 2.631 0.889; H -2.176 2.924 2.360; O -2.263 2.304 -0.712; H -1.576 2.031 -1.364; H -2.882 1.543 -0.724; O -0.860 -4.408 -6.283; H -0.392 -3.599 -5.952; H -0.980 -4.257 -7.232; O -2.831 -3.467 -4.520; H -2.333 -3.944 -5.219; H -2.105 -3.007 -4.032; O 2.837 -3.354 -4.312; H 2.726 -2.930 -3.431; H 2.053 -3.056 -4.808; O -4.683 0.340 1.347; H -4.478 0.258 0.385; H -5.575 -0.024 1.448; O -3.270 0.825 -3.729; H -3.323 0.134 -4.430; H -2.316 0.972 -3.558; O -2.717 -1.276 2.359; H -2.872 -1.409 3.306; H -3.474 -0.717 2.047"}], "run_times": ["a search by a learned potential (OrbMol-v2, with a cheap continuum), with single points by B3LYP-D4 in C-PCM water in PySCF, 3 runs (3 to 16 atoms): 18 to 95 s each on 8 vCPUs (AMD EPYC).", "relaxation of the likeliest forms by B3LYP-D4 in C-PCM water, in PySCF, 3 runs (3 to 13 atoms): 17 to 305 s each on 4 vCPUs (AMD EPYC).", "a search by a learned potential (OrbMol-v2, with a cheap continuum), with single points and forces by B3LYP-D4 in C-PCM water in PySCF (13 atoms): 83 s on 8 vCPUs (AMD EPYC).", "vibrations by B3LYP-D4 in C-PCM water, in PySCF, 5 runs (3 to 13 atoms): 5 to 208 s each on 4 vCPUs (AMD EPYC).", "def2-TZVPD single points in PySCF, in four functionals in SMD water, and in ωB97M-V also in C-PCM and a vacuum, 10 runs (3 to 16 atoms): 11 to 515 s each on 4 vCPUs (AMD EPYC).", "a search of outer waters by a learned potential (OrbMol-v2, with a cheap continuum), 10 runs (45 to 55 atoms): 530 to 1,198 s each on 32 vCPUs (AMD EPYC, Intel Xeon).", "relaxation with outer waters by B3LYP-D4 in C-PCM water, in PySCF, 10 runs (45 to 55 atoms): 387 to 1,448 s each on 16 vCPUs (AMD EPYC, Intel Xeon).", "def2-TZVPD single points in PySCF, in three functionals in SMD water, 8 runs (45 to 49 atoms): 601 to 1,421 s each on 16 vCPUs (AMD EPYC).", "vibrations with outer waters by B3LYP-D4 in C-PCM water, in PySCF, 9 runs (45 to 52 atoms): 1,102 to 2,222 s each on 32 vCPUs (AMD EPYC, Intel Xeon).", "a search by a learned potential (OrbMol-v2, with a cheap continuum), with single points by B3LYP-D4 in C-PCM water in PySCF (16 atoms): 155 s on 16 vCPUs (AMD EPYC).", "relaxation of the likeliest forms by B3LYP-D4 in C-PCM water, in PySCF, 2 runs (16 to 19 atoms): 373 to 399 s each on 8 vCPUs (AMD EPYC, Intel Xeon).", "a search by a learned potential (OrbMol-v2, with a cheap continuum), with single points and forces by B3LYP-D4 in C-PCM water in PySCF, 2 runs (16 to 19 atoms): 178 to 330 s each on 16 vCPUs (AMD EPYC).", "vibrations by B3LYP-D4 in C-PCM water, in PySCF, 3 runs (13 to 16 atoms): 126 to 244 s each on 16 vCPUs (AMD EPYC).", "a search for forms with more bound waters by a learned potential (OrbMol-v2, with a cheap continuum), with single points by B3LYP-D4 in C-PCM water in PySCF (19 atoms): 79 s on 8 vCPUs (AMD EPYC).", "def2-TZVPD single points in PySCF, in three functionals in SMD water, 2 runs (52 to 55 atoms): 703 to 964 s each on 32 vCPUs (AMD EPYC).", "ωB97M-V/def2-QZVPPD single point in SMD water, in PySCF, 3 runs (3 to 13 atoms): 8 to 141 s each on 4 vCPUs (AMD EPYC).", "ωB97M-V/def2-QZVPPD single point in SMD water, in PySCF (16 atoms): 282 s on 8 vCPUs (AMD EPYC)."]}